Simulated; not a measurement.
{"material": "amorphous As₁₂Se₈₈", "family": "selector and phase-change alloys", "design": {"base": "Se", "second": "As", "second_percent": 12, "third": null, "third_percent": 0, "fourth": null, "fourth_percent": 0}, "nominal_atomic_percent": {"As": 12.0, "Se": 88.0}, "method": "One cell of this glass, which learned potentials quenched from the melt and DFT then relaxed. One cell's values scatter about the glass's. The melts were cooled under a load, which was chosen to bring six trial glasses near their measured densities. So fast a quench leaves more disorder than a real glass has, and the composition may really crystallise or unmix. VASP then calculated the cells in r²SCAN+rVV10 at one k-point, without spin. A learned potential proposes how the ions follow a strain or a field, and directions in which it slides are pinned. That can leave one cell's modulus a fifth too high. The moduli are Voigt's averages, an upper bound. Neighbours are counted within 0.4 Å of the sum of their covalent radii but not across four-membered rings, and their means are over the atoms. The mean bond length averages each kind of bond's median. The formation energy is from the elements' crystals and molecules, with no correction. The electrons' responses are plain r²SCAN's. The spectrum is of independent electrons on a finer mesh, with the empty bands raised by HSE06's shift. Tauc's line is fitted where α is 100,000 to 400,000 per cm. The index is at 1550 nm, from that spectrum alone. The index leaves out the defects' absorption, below the Tauc gap or under 0.25 eV in r²SCAN. A nearly gapless cell's index can be a fifth from the others'.", "check_against_measurements": {"summary": "Against measurements on chalcogenide films and glasses, this method's mean error, and its root-mean-square error in a change, were: density 3% low and 4% (32 cases, and 1 with no value); Young's modulus 14% low and 20% (32 cases); index 7% high and 11% (18 cases); dielectric constant κ 4% high and 24% (8 cases, and 2 with no value); Tauc gap 22% low and 29% (27 cases). Over amorphous materials of all sorts, they were 1% high and 2% for 50 bond lengths, and 1% high and 13% for 53 coordination numbers. Between like materials the Tauc gap did no better than predicting no change. There were too few cases to judge dielectric constant κ. No formation energy or thermal conductivity was compared.", "properties": {"density": {"bar": "met", "least_change_taken_as_resolved": "10%"}, "Young's modulus": {"bar": "missed, with an error in a change of 20%, against a bar of 13% and 44% for predicting no change", "least_change_taken_as_resolved": "22%"}, "refractive index": {"bar": "missed, with an error in a change of 11%, against a bar of 3.5% and 22% for predicting no change", "least_change_taken_as_resolved": "13%"}, "mean bond length": {"bar": "missed, with an error in a change of 2.7% among films, against a bar of 2% and 22% for predicting no change", "least_change_taken_as_resolved": "4%"}, "mean coordination number": {"bar": "missed, with an error in a change of 13% (15% among films), against a bar of 10% and 69% for predicting no change", "least_change_taken_as_resolved": "17%"}}, "failed": {"Tauc gap, between like materials": "an error in a change of 29%, against a bar of 9% and 24% for predicting no change"}}, "atoms_in_the_cell": {"As": 12, "Se": 88}, "density_g_per_cm3": 4.288, "youngs_modulus_gpa": 12.599, "mean_coordination": 2.12, "mean_bond_length_angstrom": 2.38, "formation_energy_ev_per_atom": 0.054, "static_dielectric_constant": 8.43, "refractive_index": 2.69, "tauc_gap_ev": 1.445, "bulk_modulus_gpa": 11.548, "shear_modulus_gpa": 4.779, "electronic_dielectric_constant": 7.071, "hse06_gap_between_levels_at_gamma_ev": 1.901, "failures": [], "structure_from_the_learned_potential": {"cubic_cell_side_angstrom": 14.432, "positions_angstrom": {"As": [[10.03, 6.61, 0.82], [1.97, 13.01, 8.115], [5.803, 1.224, 12.553], [11.792, 6.742, 9.533], [9.219, 1.747, 9.976], [0.541, 8.918, 8.639], [0.139, 7.199, 14.404], [6.246, 2.611, 0.89], [6.767, 5.565, 13.849], [12.47, 12.602, 12.58], [2.256, 0.111, 4.959], [13.272, 2.553, 2.287]], "Se": [[5.494, 12.84, 6.153], [5.337, 8.251, 4.245], [4.583, 9.554, 14.156], [6.436, 7.93, 9.419], [3.732, 5.147, 1.441], [10.759, 14.283, 12.439], [9.449, 7.071, 3.142], [13.259, 5.892, 1.529], [7.153, 11.965, 0.744], [13.936, 11.408, 4.736], [5.903, 5.167, 4.378], [9.467, 0.075, 8.258], [4.637, 4.987, 6.336], [4.967, 6.809, 12.828], [2.11, 2.383, 4.105], [12.896, 10.562, 6.687], [10.928, 3.399, 14.023], [0.16, 6.677, 7.63], [4.446, 0.495, 6.022], [2.167, 8.782, 5.515], [3.685, 10.149, 12.068], [3.299, 5.304, 13.587], [14.394, 4.371, 12.063], [6.343, 8.337, 2.148], [9.306, 9.874, 8.222], [4.596, 3.4, 10.839], [1.354, 9.677, 12.189], [7.816, 11.343, 9.277], [7.157, 3.177, 4.194], [8.067, 9.277, 6.313], [1.117, 4.151, 10.018], [9.755, 3.799, 8.759], [9.398, 4.328, 1.158], [9.612, 14.218, 3.012], [12.596, 7.032, 12.938], [0.419, 11.888, 9.607], [13.588, 3.261, 6.324], [1.743, 12.102, 2.047], [7.487, 4.474, 11.764], [3.266, 13.712, 2.929], [8.863, 12.336, 4.266], [8.145, 7.497, 13.945], [1.467, 3.562, 6.028], [1.218, 7.84, 10.717], [11.602, 1.571, 0.871], [2.838, 9.187, 7.771], [6.798, 9.868, 10.836], [11.055, 11.7, 14.298], [14.233, 1.048, 9.341], [0.443, 5.637, 3.303], [14.21, 9.392, 0.883], [12.229, 9.114, 9.842], [3.658, 9.983, 4.248], [4.843, 11.678, 0.78], [5.735, 2.686, 8.855], [9.98, 3.036, 6.515], [12.264, 11.228, 3.114], [13.488, 1.047, 7.123], [12.941, 12.301, 8.272], [5.859, 1.611, 3.032], [3.208, 5.182, 10.152], [9.553, 10.57, 12.873], [8.37, 1.334, 6.603], [13.299, 0.377, 3.398], [3.969, 11.926, 8.988], [6.537, 12.384, 4.073], [7.764, 12.109, 12.887], [7.678, 1.085, 14.087], [12.428, 8.998, 2.44], [11.214, 0.686, 4.472], [1.469, 12.72, 14.237], [4.276, 1.624, 14.335], [6.384, 4.706, 7.91], [9.685, 7.068, 10.612], [12.94, 7.099, 6.054], [5.931, 8.801, 7.377], [4.814, 13.483, 12.209], [2.141, 0.71, 9.198], [0.03, 2.193, 13.057], [2.348, 6.724, 2.552], [5.342, 13.6, 9.878], [9.77, 4.975, 11.754], [12.443, 9.249, 12.221], [11.427, 1.548, 10.927], [10.886, 7.057, 7.33], [0.826, 2.402, 0.831], [13.823, 13.828, 14.187], [8.487, 9.151, 2.691]]}}, "structure_relaxed_by_dft": {"cubic_cell_side_angstrom": 14.486, "positions_angstrom": {"As": [[10.052, 6.794, 0.75], [1.935, 12.928, 8.145], [6.018, 1.172, 12.516], [11.645, 6.946, 9.427], [9.346, 1.63, 9.988], [0.663, 8.581, 8.69], [0.312, 7.407, 0.081], [6.476, 2.644, 0.9], [6.789, 5.636, 13.802], [12.431, 12.426, 12.634], [2.286, 0.201, 4.93], [13.485, 2.546, 2.236]], "Se": [[5.547, 13.111, 6.243], [5.257, 8.277, 4.23], [4.484, 9.671, 14.263], [5.833, 8.136, 9.451], [3.743, 5.173, 1.393], [10.843, 14.239, 12.543], [9.396, 7.14, 3.081], [13.487, 5.969, 1.5], [7.046, 12.106, 0.782], [13.685, 11.496, 4.932], [6.089, 5.114, 4.423], [9.492, 14.457, 8.214], [4.841, 5.105, 6.428], [4.96, 6.911, 12.842], [2.148, 2.482, 4.101], [12.388, 10.864, 6.851], [11.1, 3.528, 13.983], [0.013, 6.349, 7.899], [4.49, 0.678, 5.951], [2.047, 9.234, 5.563], [3.581, 10.322, 12.192], [3.26, 5.447, 13.607], [0.108, 4.267, 12.057], [6.26, 8.429, 2.15], [9.419, 9.813, 8.53], [4.734, 3.277, 10.797], [1.287, 9.653, 12.22], [7.84, 11.255, 9.479], [7.202, 3.069, 4.215], [8.072, 8.869, 6.683], [1.255, 4.056, 10.014], [9.846, 3.711, 8.784], [9.502, 4.487, 0.989], [9.702, 14.346, 3.03], [12.867, 6.886, 13.038], [0.281, 11.916, 9.573], [13.733, 3.33, 6.329], [1.674, 12.095, 2.166], [7.579, 4.548, 11.712], [3.168, 13.831, 2.862], [8.928, 12.452, 4.253], [8.142, 7.59, 13.922], [1.572, 3.642, 6.056], [1.401, 7.741, 10.851], [11.749, 1.727, 0.806], [2.913, 8.623, 7.747], [6.624, 9.893, 10.972], [11.01, 11.674, 14.426], [14.347, 1.006, 9.274], [0.552, 5.649, 3.323], [14.189, 9.576, 0.912], [12.44, 9.201, 10.05], [3.896, 10.239, 4.639], [4.74, 11.775, 0.884], [5.927, 2.638, 8.804], [9.962, 2.963, 6.534], [12.113, 11.183, 3.234], [13.622, 1.094, 7.04], [12.857, 12.597, 8.321], [5.873, 1.587, 2.956], [3.37, 5.066, 10.124], [9.386, 10.591, 13.108], [8.334, 1.27, 6.63], [13.403, 0.327, 3.298], [3.891, 11.811, 9.117], [6.603, 12.519, 4.177], [7.653, 12.181, 12.971], [7.847, 1.083, 14.113], [12.467, 8.991, 2.474], [11.392, 0.713, 4.456], [1.438, 12.627, 14.367], [4.498, 1.869, 14.214], [6.567, 4.718, 7.995], [9.419, 7.205, 10.247], [13.242, 7.189, 6.12], [5.938, 9.329, 7.454], [4.783, 13.584, 12.258], [2.188, 0.631, 9.158], [0.164, 2.08, 13.05], [2.489, 6.732, 2.682], [5.235, 13.55, 9.901], [9.797, 5.232, 11.622], [12.058, 8.949, 12.37], [11.532, 1.385, 10.959], [11.024, 7.243, 7.128], [0.984, 2.268, 0.749], [13.865, 13.731, 14.114], [8.421, 9.224, 2.706]]}}, "run_times": ["melt and quench on a learned NEP in LAMMPS, and an anneal on PET-MAD-S 1.6, 6 runs (100 atoms): 654 to 970 s each on 4 vCPUs (AMD EPYC, Intel Xeon).", "r²SCAN+rVV10 relaxation in VASP, 6 runs (100 atoms): 592 to 973 s each on 16 vCPUs (Intel Xeon).", "r²SCAN response to a field in VASP, with no result, 2 runs: 60 to 95 s each on 16 vCPUs (AMD EPYC).", "r²SCAN+rVV10 elastic constants in VASP, 6 runs (100 atoms): 674 to 1,179 s each on 16 vCPUs (AMD EPYC, Intel Xeon).", "HSE06 levels in VASP, 4 runs (100 atoms): 171 to 1,158 s each on 16 vCPUs (AMD EPYC, Intel Xeon).", "r²SCAN optical spectrum in VASP, 4 runs (100 atoms): 440 to 683 s each on 16 vCPUs (Intel Xeon).", "r²SCAN response to a field in VASP, 2 runs (100 atoms): 1,107 to 1,236 s each on 16 vCPUs (Intel Xeon).", "r²SCAN+rVV10 force constants in VASP, 2 runs (100 atoms): 375 to 419 s each on 16 vCPUs (Intel Xeon)."]}